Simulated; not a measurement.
{"formula": "Sc11Ir4", "space_group": "Fm-3m", "property": "orbital make-up of the electronic states", "method": {"name": "r²SCAN, with Löwdin's projections of the states", "program": "our DFT code", "known_error": "In our tests on 61 crystals, our DFT code and VASP agreed within 0.05 eV on a centre and 1 point on a share nine times in ten, but another choice of orbitals often changes a share by 10 to 60% of itself, and typically moves a centre by 0.1 eV, or by 0.3 for an early metal's d and 0.7 for a metal's p."}, "notes": ["Our DFT code projects the states on free atoms' orbitals, made orthogonal by Löwdin's method, and our own script averages over energy, so counts and shares are approximate.", "A shell's centre is the mean energy of the middle 80% of its filled states, over all its element's atoms, and its marks are the means around their 10% and 90% points. Its count includes its share of the bonds, so a formally empty shell has one too.", "Energies are from the Fermi level, and states are counted down to −12 eV, or −17 for Sc 3d. A shell may have gaps between its marks, so its centre is a mean and needn't be a level. Weight in a distant band can pull a mark far out, and the centre too.", "Densities of states are of both spins, and are converged to about 5%, except beside narrow peaks and in dips. Those at the Fermi level are averaged over about 0.1 eV, so beside a steep edge they take in its tail.", "The rest of the states lies in shells that aren't named, such as most elements' outer s, or in no orbital, as between the atoms. Most metals' empty p shells aren't projected on, so their neighbours' counts and shares take in part of that weight.", "The d shell of Sc is wide enough to take in part of the neighbours' states, so its weight in the filled states and at the Fermi level can be too high.", "These states are calculated without spin–orbit coupling, which would split Ir 5d."], "values": {"filled_shells": {"Sc 3d": {"electrons_per_atom": 1.9, "centre_eV": -1.85, "lower_mark_eV": -3.7, "upper_mark_eV": -0.3}, "Ir 5d": {"electrons_per_atom": 8.1, "centre_eV": -3.0, "lower_mark_eV": -3.6, "upper_mark_eV": -2.2}}, "states_at_the_fermi_level_per_eV_per_atom": 0.85, "mean_states_per_eV_per_atom_in_ranges_from_the_fermi_level": {"−1.5 to 0 eV": 0.63, "−0.3 to 0 eV": 0.69, "0 to 0.3 eV": 0.65, "0 to 1.5 eV": 1.05}, "shares_at_the_fermi_level_percent": {"Sc 3d": 71, "Ir 5d": 3, "the rest": 26}, "states_at_the_fermi_level_per_eV_per_atom_of_its_element": {"Sc 3d": 0.82, "Ir 5d": 0.095}}, "structure": {"cell": {"a": 13.35}, "sites": [["Sc", "24e", 0.1978, 0, 0], ["Sc", "32f", 0.1566, 0.1566, 0.1566], ["Sc", "32f", 0.3827, 0.3827, 0.3827], ["Ir", "4a", 0, 0, 0], ["Ir", "4b", 0.5, 0.5, 0.5], ["Ir", "24d", 0, 0.25, 0.25]], "relaxed_in": "r²SCAN", "starting_structure": "a measured one from the Crystallography Open Database"}, "ground_state": {"method": "r²SCAN", "program": "our DFT code", "energy_above_hull_meV_per_atom": 0, "magnetic_order": "none"}, "notes_on_the_results": {"notes": ["Within 1.5 eV of the Fermi level the density of states, per eV and atom and averaged over about 0.1 eV, is highest (1.51) at +1.25 eV. Within 1.5 eV of the Fermi level it is lowest (0.20) at −1.25 eV."]}, "run_times": {"this_property": ["Our DFT code, r²SCAN single point with density of states (30 atoms, 5×5×5 k-mesh, 9×9×9 k-mesh for the density of states): 48 s on 16 vCPUs (AMD EPYC)."]}}